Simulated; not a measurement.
{"formula": "BaUI6", "space_group": "Cc", "property": "Bader charges", "method": {"name": "r²SCAN+rVV10, with Bader's analysis of the density", "program": "our DFT code", "known_error": "In our tests on over 100 crystals, our DFT code's and VASP's mean charges of an element differed by 0.01 e in the median, and by about 0.3 e at most, in perchlorates, where our DFT code's match a calculation with all the electrons."}, "notes": ["Sites are numbered by element in the order of the structure's list, and are given only where an element's atoms differ by 0.05 e or more.", "A Bader charge is not an oxidation state: in a salt it's usually smaller, and in an alloy it also counts how the atoms share the space.", "Our own script averages the atoms' charges, and gives any maximum of the density on a bond between two like atoms of a non-metal or metalloid to those atoms.", "The values leave out spin–orbit coupling.", "The remaining notes are on the crystal's structure and ground state.", "A partly filled 5f shell has several states in r²SCAN, and a calculation can end in one that is up to 0.1 eV per atom above the lowest, with another gap and another ranking of the magnetic orders.", "The ground state's moments on uranium are the spins alone, without the orbital moments that spin–orbit coupling brings. The real moments on uranium, and their order, may be quite different, or they may vanish.", "r²SCAN puts the filled 5f levels of uranium too high and the empty ones too low, so the real gap may be much wider than r²SCAN's, as it was by 1.5 to 2 eV in our tests of three dioxides.", "With spin–orbit coupling a gap in r²SCAN+rVV10 is usually too narrow, so it needn't be nearer the real one than the gap without.", "r²SCAN+rVV10 can choose the wrong magnetic order, or give one to a crystal that really has none."], "caution": "The crystal's structure or ground state is in some doubt; see the notes after the results.", "structure": {"cell": {"a": 8.289, "b": 13.731, "c": 13.499, "beta": 102.4}, "sites": [["Ba", "4a", 0, 0.078, 0], ["U", "4a", 0.0277, 0.4174, 0.0713], ["I", "4a", 0.0802, 0.4114, 0.4431], ["I", "4a", 0.1848, 0.2891, 0.935], ["I", "4a", 0.1951, 0.1201, 0.433], ["I", "4a", 0.3766, 0.4421, 0.2054], ["I", "4a", 0.3652, 0.0607, 0.1838], ["I", "4a", 0.4428, 0.2538, 0.6857]], "relaxed_in": "r²SCAN+rVV10", "starting_structure": "a calculated one from the Materials Project"}, "values": {"mean_charges_e": {"Ba": 1.52, "U": 1.99, "I": -0.59}, "charges_of_unlike_sites_e": {"I1": -0.57, "I2": -0.59, "I3": -0.59, "I4": -0.64, "I5": -0.56, "I6": -0.55}, "mean_basin_volumes_Å3": {"Ba": 30.0, "U": 21.9, "I": 51.7}}, "ground_state": {"method": "r²SCAN+rVV10", "program": "our DFT code", "energy_above_hull_meV_per_atom": 26, "magnetic_order": "ferromagnetic", "kind_of_order_is_decided_in_this_method": false}, "notes_on_the_results": {"notes": ["The basins leave out 3% of the cell, where the density is under 0.001 electrons per bohr³.", "The remaining notes are on the crystal's structure and ground state.", "The crystal's relaxation moved far from the starting structure.", "The crystal's strongest bonds, judged by their lengths, formed layers before its relaxation, and now form a three-dimensional network.", "The magnetic order is undecided, since the lowest states are too close to rank with confidence."]}, "run_times": {"this_property": ["Our DFT code, r²SCAN+rVV10 single point with Bader charges (16 atoms, 72 k-points, spin-polarised): 22 min on 16 vCPUs (AMD EPYC)."]}}